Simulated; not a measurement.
{"formula": "Sc2Ru5GaSi2", "space_group": "P4/mbm", "property": "dilute substitutional solute", "of": {"solute": "As"}, "method": {"name": "r²SCAN supercell, relaxed in a fixed cell and corrected for its strain", "program": "dft", "known_error": "In pure non-magnetic metals, plain r²SCAN missed 22 measured heats of solution by 0.13 eV on average and up to 0.5, 32 changes of volume by 0.6 Å³ and up to 3.8, with transition metals' the worst, and 18 bindings with a vacancy by 0.07 eV and up to 0.2, and all three heats at saturation were 0.3 to 0.7 eV too high; no compound was checked."}, "notes": ["One atom of As took the place of one of Ga or Si or Ru or Sc in a supercell of 60 atoms that repeats every 9.5 Å, and the atoms were relaxed in the fixed cell. Each of five unlike sites was calculated.", "An element's sites are numbered in the order in which the structure lists them."], "caution": "Some of these results are doubtful; see the notes after them.", "structure": {"cell": {"a": 9.675, "c": 3.159}, "sites": [["Sc", "4g", 0.1715, 0.6715, 0], ["Ru", "2c", 0, 0.5, 0.5], ["Ru", "8j", 0.0692, 0.2038, 0.5], ["Ga", "2a", 0, 0, 0], ["Si", "4g", 0.3703, 0.8703, 0]], "relaxed_in": "r²SCAN", "starting_structure": "a calculated one from the Alexandria database"}, "values": {"replaces": "Ga", "heat_of_solution_from_its_element_eV": -1.42, "chemical_potential_of_the_replaced_atom_for_that_heat_from_its_element_eV": -1.02, "heat_of_solution_at_saturation_eV": 0.91, "change_of_volume_Å3_per_solute_atom": -0.5}, "ground_state": {"method": "r²SCAN", "program": "dft", "energy_above_hull_meV_per_atom": 0, "magnetic_order": "none"}, "notes_on_the_results": {"notes": ["Its heat of solution on Ga is −1.42 eV, counted from black As (space group Cmce, not its usual form), so dissolving it gives off heat. That is for the growth of the host that favours the solute most, with a chemical potential, counted from the element at 0 K, of −1.02 eV for Ga, in equilibrium with elemental Ru, solid ScRu₂ from the Materials Project and solid Sc₂Ru₅Si₃ (structure by analogy). The heat would be −1.12 eV on Si, 0.52 eV on Ru2, 0.90 eV on Sc and 2.12 eV on Ru1, in the growth that favours each. So those differences needn't be site preferences. The As prefers the site of Ga to that of Si by 0.39 eV where the host is grown poorest in Ga, the site of Ga to that of Si by 0.15 eV where it is poorest in Si, the site of Ga to that of Si by 0.28 eV where it is poorest in Ru, and the site of Ga to that of Si by 0.31 eV where it is poorest in Sc. At saturation the heat on Ga is 0.91 eV, with chemical potentials, counted from the elements at 0 K, of −2.04 eV for As and −0.72 eV for Ga, in equilibrium with elemental Ru, solid ScRu₆Ga₅ (structure by analogy), solid Sc₃Ru₃SiAs₂ (structure by analogy) and solid ScRu₄Si₂ (structure by analogy). That heat depends on how stable solid ScRu₆Ga₅, solid Sc₃Ru₃SiAs₂ and solid ScRu₄Si₂ really are, for which only a predicted structure was used. The higher the heat at saturation, the less dissolves.", "With the As on Ga, relaxing moves the nearest atoms: 8 Ru by 0.04 Å inwards. The As stays on the site, and as nearest neighbours has 8 Ru at 2.58 Å. By the cell's stress and the host's bulk modulus, each atom of As would shrink the crystal by 0.5 Å³, or 3% of a mean atom's volume. This state has no moments, and no run started with one on the solute.", "On Si the As would change the volume by +3.0 Å³, and has 6 Ru at 2.37 to 2.42 Å and 1 Sc at 2.72 Å. On Ru2 it would change the volume by +4.9 Å³, and has 2 Ru at 2.52 to 2.73 Å, 2 Si at 2.62 Å and 2 Ga at 2.63 Å. On Sc it would change the volume by +0.2 Å³, ends 0.73 Å off the site, and has 6 Ru at 2.51 to 2.76 Å and 2 Si at 2.69 to 2.85 Å. On Ru1 it would change the volume by +4.5 Å³, and has 4 Si at 2.50 Å, 4 Sc at 2.86 Å and 4 Ru at 2.89 Å.", "No site between the atoms was calculated. Each cell was relaxed again after the As had been pushed 0.3 Å off its place, so that no symmetry could hold it. That lowered the cell's energy by 0.36 eV for the lone As on Sc, and the results above are for that form. A lower form may still have been missed. Zero-point motion and the entropy of vibrations are left out."]}, "run_times": {"this_property": ["Choice of a supercell: 2 s on 16 vCPUs (AMD EPYC).", "r²SCAN single point, 17 runs: from 14 s (20 atoms, 450 k-points) to 5.6 min (60 atoms, 150 k-points) on 16 vCPUs (Intel Xeon), summing to 41 min.", "r²SCAN relaxation in a fixed cell, 17 runs (60 atoms, 3×3×3 k-mesh): from 26 s (4 steps) to 4.2 min (8 steps) on 16 vCPUs (Intel Xeon), summing to 28 min.", "Together these used 18 vCPU-hours.", "Its runs, timed or not, include those on the perfect crystal, but not any shared ones behind its elements' energies and its competing phases."]}}